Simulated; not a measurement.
{"material": "amorphous SiO₂/largely crystalline HfO₂ with an oxide layer of 50% In and 50% Nd", "family": "dipole layers between amorphous silica and largely crystalline hafnia", "design": {"dopant": "Nd", "codopant": "In", "share": 50}, "added_cations_1e14_per_cm2": {"In": 3.63, "Nd": 3.63}, "method": "Learned potentials made this structure. NEP89 quenched the two films, and PET-MAD relaxed them, and then, with every mass set to 25 u, melted the middle of the stack at 5000 K, held it at 3200 K for 4.5 ps, cooled it to 1400 K in 9 ps and then to 100 K, and relaxed it. r²SCAN in our DFT code at 500 eV (PAW, Γ point, dipole correction) then relaxed it for up to 12 steps, towards 0.12 eV/Å. Atoms tagged 0 stayed where the potentials put them, and those tagged 2 moved as one body. The undoped stacks' and crystalline oxides' values were calculated beforehand in our DFT code, with the same PAW files. A threshold shift is the vacuum step of a blank, which is the same stack with a layer of HfO₂, less this stack's. The learned potential is poor for open 4f shells, so it melted La in place of Nd, and only the DFT relaxation tells the two apart. There Nd is trivalent, with its 4f electrons held in the core, so their levels are left out of the gap.", "check_against_measurements": "This method missed its check: for six elements, differences between mean shifts were 0.32 V off, where 0.25 was allowed and predicting no change gives 0.44. That supports a large change's direction, and not its size. The other quantities are unchecked. No measured shift was compared for In. No measured shift was compared for Nd.", "limits": "There is no silicon channel, gate metal or fixed charge, and the layer was put at the interface by hand. The potentials have no explicit long-range electrostatics. PET-MAD's energies favour large dipoles more than r²SCAN's do, so it probably exaggerates differences between layers. The slab's free faces can set its gap. The melt's height is fixed by an assumed volume for each oxide, which the added thickness mostly repeats.", "note": "This is one small glass. Its step scatters from glass to glass by 0.6 to 1.2 V, depending on the layer, so only the mean of many is a prediction. A state's shares are as our DFT code divides it among the atoms, and another division would give other shares.", "caution": "Some of these results are doubtful; see the notes after them.", "zero_of_the_shifts": "The blank only adds HfO₂ to HfO₂, which should shift nothing, yet its vacuum step lies 0.26 ± 0.05 V from that of the stack with no layer, for an unknown cause. So the zero of these shifts is unsure by about that much, and those from the blank were mostly more negative than the measured ones.", "threshold_shift_of_all_cells_V": {"mean": -0.443, "standard_error": 0.072, "cells": 127, "mean_from_the_stack_with_no_layer": -0.181}, "r2SCAN": {"vacuum_step_hafnia_less_silica_eV": 0.602, "slab_gap_eV": 2.356, "highest_filled_state_shares": {"O": 0.95, "Si": 0.0, "Hf": 0.05, "In": 0.0, "Nd": 0.0}, "lowest_empty_state_shares": {"O": 0.56, "Si": 0.04, "Hf": 0.01, "In": 0.36, "Nd": 0.02}, "threshold_shift_V": -1.773, "largest_force_left_eV_per_angstrom": 0.106, "dopants": {"In": {"effective_coordination_number": 4.53, "oxygen_bond_angstrom": 2.114, "share_of_its_oxygens_on_Si": 0.27, "share_of_its_oxygens_on_Hf": 0.53}, "Nd": {"effective_coordination_number": 5.4, "oxygen_bond_angstrom": 2.39, "share_of_its_oxygens_on_Si": 0.5, "share_of_its_oxygens_on_Hf": 0.39}}, "Si_O_Si_bridges": 43, "oxygens_on_one_Si": 10, "O_O_bonds": 0}, "structure_from_the_learned_potentials": {"cell_angstrom": [10.5, 10.5, 29.0], "elements": "O O O O O Si Si O O O O O O O Si O O Si O O O Si Si Si Si O O Si O O O Si O Si O O O O O O O Si O O O Si O Si O O Si Si O O Si O Si O O Si Si O O O Si O Si O O Si O Si Hf Hf Hf Hf Hf O O O O Hf O O Hf O Hf Hf Hf O O O O Hf O Hf O O O O O O O O O O O O O O O Hf Hf O Hf O Hf O O O Hf O Hf O O O O Hf O Hf O Hf Hf Hf O O O O O O O O O Hf O In In Nd In Nd O O O Nd O O O In O O O Nd O O", "tags": "11101111001111100001111010001011000001101101100001000001001011000110000121212121212221212211122211122221221121121221221211112211111121221221221111111111111111111111", "positions_angstrom": [[5.254, 0.378, 11.043], [2.81, 7.759, 10.622], [2.007, 4.794, 10.223], [6.349, 4.383, 5.837], [6.672, 9.096, 9.197], [4.076, 7.467, 11.639], [1.391, 4.969, 11.743], [4.921, 6.078, 11.438], [3.03, 7.819, 6.189], [0.044, 4.913, 8.567], [10.11, 0.094, 10.306], [8.373, 2.525, 12.242], [7.645, 9.976, 11.424], [7.158, 4.621, 11.405], [3.686, 0.975, 10.967], [4.617, 9.996, 6.358], [5.6, 1.878, 5.843], [1.66, 4.864, 8.624], [2.139, 3.711, 7.591], [0.672, 6.368, 12.151], [7.454, 7.045, 11.931], [7.75, 3.204, 10.872], [2.518, 8.956, 9.529], [7.954, 4.515, 6.101], [6.519, 6.095, 11.039], [3.749, 8.804, 8.538], [10.024, 2.492, 7.523], [2.183, 3.877, 5.97], [6.492, 2.586, 10.104], [4.959, 3.397, 7.916], [4.699, 10.247, 17.79], [9.851, 2.98, 12.965], [3.728, 3.622, 5.54], [8.817, 10.15, 6.237], [9.662, 0.844, 5.506], [1.021, 2.878, 5.375], [1.15, 9.013, 8.536], [7.265, 10.378, 16.506], [6.569, 6.473, 9.458], [2.187, 6.271, 8.028], [0.231, 3.837, 11.905], [3.163, 4.842, 14.363], [5.723, 0.973, 8.316], [9.376, 8.401, 9.933], [2.675, 10.35, 10.357], [6.803, 7.678, 8.388], [1.872, 5.429, 5.562], [10.202, 9.527, 9.02], [5.679, 7.827, 7.219], [3.279, 1.423, 12.439], [5.149, 3.364, 6.289], [10.038, 2.383, 5.895], [9.385, 9.998, 7.738], [8.171, 4.303, 7.716], [5.798, 0.552, 6.734], [3.886, 2.179, 9.904], [9.48, 3.697, 8.465], [8.848, 3.365, 5.355], [0.289, 1.765, 13.426], [4.233, 8.568, 7.024], [6.255, 9.636, 10.649], [9.016, 3.206, 9.901], [7.244, 10.468, 6.354], [8.555, 5.945, 5.584], [9.135, 7.288, 6.304], [2.612, 4.771, 12.81], [5.27, 2.324, 9.074], [8.223, 7.359, 7.663], [0.26, 7.228, 6.482], [1.817, 6.752, 6.517], [8.934, 8.699, 5.502], [9.21, 9.49, 11.188], [0.908, 1.304, 23.209], [4.436, 4.826, 19.469], [3.503, 3.055, 22.124], [10.088, 8.259, 19.447], [8.751, 6.554, 22.101], [0.844, 9.795, 19.085], [2.386, 4.803, 21.828], [3.809, 6.636, 20.005], [7.631, 4.805, 21.816], [2.099, 1.563, 14.203], [4.873, 3.059, 23.597], [7.316, 10.049, 23.634], [6.168, 1.303, 23.22], [9.773, 1.104, 17.892], [3.504, 6.556, 22.121], [10.15, 4.915, 19.405], [8.749, 10.054, 22.1], [2.06, 3.052, 23.645], [6.538, 8.376, 14.804], [0.913, 3.343, 19.062], [9.81, 8.898, 12.545], [6.168, 4.804, 23.217], [10.118, 3.054, 23.576], [0.912, 4.802, 23.211], [3.628, 9.974, 20.065], [2.693, 3.402, 15.022], [10.221, 9.855, 15.238], [4.913, 1.311, 21.639], [4.913, 8.305, 21.637], [7.317, 6.554, 23.632], [2.058, 6.555, 23.638], [8.928, 9.996, 20.035], [7.632, 8.304, 21.813], [10.16, 1.308, 21.619], [4.134, 2.328, 17.381], [8.936, 3.06, 19.936], [10.161, 8.308, 21.621], [8.924, 4.624, 17.842], [6.408, 1.48, 18.8], [6.169, 8.302, 23.216], [5.716, 1.168, 16.655], [7.316, 3.056, 23.634], [0.912, 8.305, 23.208], [9.279, 8.732, 17.623], [3.501, 10.058, 22.12], [4.872, 10.058, 23.592], [7.048, 2.757, 16.505], [2.057, 10.055, 23.641], [0.58, 10.221, 16.991], [9.016, 6.55, 20.014], [4.132, 1.201, 19.216], [3.221, 4.82, 17.845], [10.119, 6.556, 23.575], [4.872, 6.556, 23.597], [3.741, 3.068, 20.032], [4.556, 8.416, 19.145], [2.147, 1.344, 18.636], [2.081, 6.494, 17.209], [3.926, 7.41, 17.502], [2.167, 3.046, 17.34], [8.749, 3.055, 22.101], [0.254, 1.365, 19.54], [2.385, 1.307, 21.826], [10.16, 4.803, 21.623], [6.197, 4.639, 18.692], [2.387, 8.308, 21.828], [4.911, 4.809, 21.638], [0.833, 6.603, 18.871], [10.116, 10.06, 23.574], [7.632, 1.304, 21.822], [5.326, 8.528, 11.395], [7.521, 3.233, 18.41], [0.876, 4.809, 16.725], [8.454, 8.862, 15.584], [7.573, 10.017, 18.518], [6.714, 3.534, 14.346], [9.257, 6.838, 12.754], [5.628, 6.653, 16.023], [1.471, 1.438, 16.141], [6.427, 8.298, 18.771], [9.272, 3.918, 14.149], [1.367, 8.274, 14.187], [3.618, 7.831, 13.125], [9.636, 7.034, 14.797], [1.465, 8.334, 16.581], [9.475, 5.174, 15.879], [7.387, 5.379, 15.51], [2.589, 6.163, 15.151], [2.743, 10.187, 14.414], [4.977, 9.825, 13.707], [4.787, 4.934, 14.48], [5.42, 1.368, 14.69]]}, "structure_after_r2SCAN": {"cell_angstrom": [10.5, 10.5, 29.0], "elements": "O O O O O Si Si O O O O O O O Si O O Si O O O Si Si Si Si O O Si O O O Si O Si O O O O O O O Si O O O Si O Si O O Si Si O O Si O Si O O Si Si O O O Si O Si O O Si O Si Hf Hf Hf Hf Hf O O O O Hf O O Hf O Hf Hf Hf O O O O Hf O Hf O O O O O O O O O O O O O O O Hf Hf O Hf O Hf O O O Hf O Hf O O O O Hf O Hf O Hf Hf Hf O O O O O O O O O Hf O In In Nd In Nd O O O Nd O O O In O O O Nd O O", "tags": "11101111001111100001111010001011000001101101100001000001001011000110000121212121212221212211122211122221221121121221221211112211111121221221221111111111111111111111", "positions_angstrom": [[5.245, 0.342, 11.044], [2.792, 7.683, 10.588], [1.961, 4.725, 10.209], [6.349, 4.383, 5.837], [6.659, 9.074, 9.212], [4.049, 7.358, 11.606], [1.295, 4.865, 11.715], [4.916, 6.0, 11.335], [3.03, 7.819, 6.189], [0.044, 4.913, 8.567], [10.091, 0.073, 10.31], [8.259, 2.432, 12.179], [7.639, 9.923, 11.428], [7.244, 4.641, 11.328], [3.668, 0.923, 10.961], [4.617, 9.996, 6.358], [5.6, 1.878, 5.843], [1.66, 4.864, 8.624], [2.139, 3.711, 7.591], [0.648, 6.294, 12.129], [7.413, 7.078, 11.807], [7.715, 3.175, 10.829], [2.511, 8.908, 9.531], [7.954, 4.515, 6.101], [6.513, 6.061, 10.96], [3.749, 8.804, 8.538], [10.024, 2.492, 7.523], [2.183, 3.877, 5.97], [6.4, 2.62, 10.121], [4.959, 3.397, 7.916], [4.603, 9.984, 17.628], [9.747, 2.843, 12.908], [3.728, 3.622, 5.54], [8.817, 10.15, 6.237], [9.662, 0.844, 5.506], [1.021, 2.878, 5.375], [1.15, 9.013, 8.536], [7.186, 10.155, 16.382], [6.54, 6.424, 9.377], [2.187, 6.271, 8.028], [0.066, 3.803, 11.876], [3.106, 4.526, 14.242], [5.723, 0.973, 8.316], [9.37, 8.383, 9.892], [2.664, 10.28, 10.378], [6.803, 7.678, 8.388], [1.872, 5.429, 5.562], [10.202, 9.527, 9.02], [5.679, 7.827, 7.219], [3.247, 1.355, 12.42], [5.149, 3.364, 6.289], [10.038, 2.383, 5.895], [9.385, 9.998, 7.738], [8.171, 4.303, 7.716], [5.798, 0.552, 6.734], [3.829, 2.105, 9.861], [9.48, 3.697, 8.465], [8.848, 3.365, 5.355], [0.178, 1.585, 13.22], [4.233, 8.568, 7.024], [6.24, 9.585, 10.677], [8.977, 3.122, 9.851], [7.244, 10.468, 6.354], [8.555, 5.945, 5.584], [9.135, 7.288, 6.304], [2.51, 4.548, 12.721], [5.222, 2.309, 9.072], [8.223, 7.359, 7.663], [0.26, 7.228, 6.482], [1.817, 6.752, 6.517], [8.934, 8.699, 5.502], [9.205, 9.443, 11.181], [0.778, 1.023, 23.056], [4.322, 4.553, 19.346], [3.373, 2.773, 21.971], [9.958, 7.965, 19.312], [8.621, 6.273, 21.948], [0.746, 9.488, 18.95], [2.256, 4.522, 21.676], [3.678, 6.37, 19.833], [7.501, 4.524, 21.664], [1.932, 1.317, 14.103], [4.744, 2.777, 23.445], [7.186, 9.767, 23.481], [6.038, 1.021, 23.068], [9.656, 0.79, 17.743], [3.374, 6.275, 21.969], [10.053, 4.648, 19.287], [8.619, 9.773, 21.947], [1.93, 2.77, 23.492], [6.372, 8.277, 14.593], [0.782, 3.058, 18.89], [9.828, 8.785, 12.486], [6.038, 4.523, 23.065], [9.988, 2.772, 23.423], [0.782, 4.52, 23.058], [3.523, 9.674, 19.901], [2.566, 3.131, 14.903], [10.178, 9.575, 15.123], [4.783, 1.029, 21.486], [4.783, 8.023, 21.484], [7.187, 6.273, 23.479], [1.928, 6.273, 23.485], [8.88, 9.779, 19.888], [7.502, 8.022, 21.66], [10.03, 1.026, 21.466], [3.998, 2.04, 17.222], [8.837, 2.765, 19.792], [10.031, 8.027, 21.468], [8.824, 4.361, 17.724], [6.284, 1.248, 18.66], [6.04, 8.02, 23.063], [5.626, 0.938, 16.54], [7.186, 2.774, 23.481], [0.782, 8.024, 23.056], [9.202, 8.443, 17.47], [3.371, 9.776, 21.968], [4.742, 9.776, 23.44], [6.959, 2.528, 16.401], [1.927, 9.774, 23.489], [0.522, 9.939, 16.899], [8.898, 6.265, 19.854], [3.992, 0.909, 19.072], [3.097, 4.516, 17.724], [9.989, 6.274, 23.422], [4.742, 6.274, 23.444], [3.601, 2.782, 19.868], [4.517, 8.147, 18.997], [2.002, 1.031, 18.462], [2.037, 6.207, 17.126], [3.976, 7.072, 17.319], [2.048, 2.772, 17.226], [8.619, 2.774, 21.948], [0.105, 1.064, 19.412], [2.255, 1.025, 21.673], [10.03, 4.521, 21.47], [6.101, 4.356, 18.65], [2.257, 8.027, 21.675], [4.781, 4.528, 21.485], [0.735, 6.337, 18.747], [9.986, 9.779, 23.422], [7.502, 1.022, 21.67], [5.248, 8.492, 11.376], [7.412, 2.992, 18.308], [0.77, 4.649, 16.542], [8.335, 8.655, 15.462], [7.508, 9.844, 18.397], [6.694, 3.283, 14.313], [9.193, 6.746, 12.646], [5.31, 6.472, 15.502], [1.325, 1.189, 15.999], [6.394, 8.169, 18.814], [9.168, 3.656, 14.164], [1.306, 8.018, 14.147], [3.613, 7.605, 13.117], [9.541, 6.856, 14.67], [1.464, 8.06, 16.446], [9.307, 5.037, 15.807], [7.218, 5.249, 15.367], [2.69, 5.884, 15.063], [2.622, 9.953, 14.233], [4.848, 9.715, 13.598], [4.728, 4.54, 14.214], [5.412, 1.172, 14.561]]}, "notes_on_the_results": {"known_limit": "Where our DFT code holds a lanthanide's 4f shell in the core, it uses pslibrary's PAW files with an added f projector. That projector was set by agreement with VASP, so a repeat in VASP isn't wholly independent. "}, "run_times": ["melt and quench of 2 cells with the learned potential PET-MAD, 64 runs (164 atoms): 2,757 to 4,960 s each on 4 vCPUs (AMD EPYC, Intel Xeon).", "r²SCAN relaxation in our DFT code, 127 runs (164 atoms): 118 to 1,465 s each on 16 vCPUs (AMD EPYC, Intel Xeon).", "HSE06 single point in our DFT code, 4 runs (164 atoms): 840 to 1,235 s each on 16 vCPUs (Intel Xeon)."]}